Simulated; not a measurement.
{"formula": "MgMn2S4", "space_group": "Imma", "property": "magnetic ground state among collinear orders", "method": {"name": "r²SCAN", "program": "dft", "known_error": "On insulators without a U in our tests, it told rightly whether a magnet has a net moment or is an antiferromagnet in 124 of 135, missed measured ordered moments by 0.4 μB on average, and gave an order to 9 of 22 that really have none. Its competing phases and elements may have used any of our builds. Put on one zero, their energies agreed within 0.13 meV per atom in nine of ten, but about one magnetic run in fifty ended in another state."}, "notes": ["The moments are spins alone, and a site's is that within a sphere whose radius is about 0.4 of its atom's shortest bond.", "A label such as Mn1 counts that element's sites, in the structure's order."], "caution": "Some of these results are doubtful; see the notes after them.", "values": {"magnetic_order": "antiferromagnetic", "kind_of_order_is_decided_in_this_method": true, "net_moment_μB_per_formula_unit": 0.0, "site_moments_μB": {"Mn1": [4.28, -4.28], "Mn2": [3.11, -3.11], "S1": [0.11, -0.11, 0.08, -0.08], "S2": [0.04, -0.04]}, "list_of_orders": [{"order": "the ground state's order (spins opposed in none of the Mn2–Mn2 pairs at 3.54 Å, half of the Mn1–Mn2 pairs at 3.60 Å, all of the Mn1–Mn1 pairs at 3.68 Å and none at 6.20 Å)", "energy_meV_per_magnetic_atom": -18.7}, {"order": "spins opposed in none of the Mn2–Mn2 pairs at 3.54 Å, half of the Mn1–Mn2 pairs at 3.60 Å, none of the Mn1–Mn1 pairs at 3.68 Å and all at 6.20 Å", "energy_meV_per_magnetic_atom": -12.0}, {"order": "spins opposed in none of the Mn2–Mn2 pairs at 3.54 Å, half of the Mn1–Mn2 pairs at 3.60 Å, all of the Mn1–Mn1 pairs at 3.68 Å and all at 6.20 Å", "energy_meV_per_magnetic_atom": -10.8}, {"order": "parallel spins", "energy_meV_per_magnetic_atom": 0}, {"order": "spins opposed in all of the Mn2–Mn2 pairs at 3.54 Å, half of the Mn1–Mn2 pairs at 3.60 Å, all of the Mn1–Mn1 pairs at 3.68 Å and none at 6.20 Å", "energy_meV_per_magnetic_atom": 1.0}]}, "structure": {"cell": {"a": 7.07, "b": 7.352, "c": 10.174}, "sites": [["Mg", "4a", 0, 0, 0], ["Mn", "4b", 0, 0, 0.5], ["Mn", "4c", 0.25, 0.25, 0.25], ["S", "8h", 0, 0.0316, 0.2507], ["S", "8i", 0.2489, 0.25, 0.4839]], "relaxed_in": "r²SCAN", "starting_structure": "a calculated one from the Alexandria database"}, "ground_state": {"method": "r²SCAN", "program": "dft", "energy_above_hull_meV_per_atom": 42}, "notes_on_the_results": {"notes": ["By their coarse meshes of k-points, the list's energies can be several meV off.", "Learned potentials relaxed some other structures of this formula and put them higher, and DFT didn't calculate them, so one may still be lower.", "Spins are parallel out to 3.53 Å, and opposed in half of the Mn1–Mn2 pairs at 3.60 Å and in all of the Mn1–Mn1 pairs at 3.68 Å. The spins form (010) layers 1.8 Å apart, two up and two down.", "This is the lowest state found from 11 collinear starts. The list's distances and energies, per Mn, are from rougher runs with fewer k-points, on the structure relaxed from parallel spins. With the two compared states relaxed and with the full k-points, this state lies 22 meV per Mn below parallel spins. The list leaves out further states, from −8.3 up.", "In its magnetic order, a distortion shifts atoms by up to 0.05 Å, which is averaged out in the structure that is given. Before that averaging, Mn1 has 6 S (3 at 2.53 and 3 at 2.57 Å).", "Calculated moments can open a gap as narrow as this crystal's in one that is really a metal, as r²SCAN's do in TaSe₂, though a real gap may also be wider."]}}